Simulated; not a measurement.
{"formula": "FeCoAl", "space_group": "P3m1", "property": "magnetic ground state among collinear orders", "method": {"name": "r²SCAN", "program": "dft", "known_error": "On metals of V to Ni other than oxides and halides in our tests, it told rightly whether a magnet has a net moment or is an antiferromagnet in 82 of 96, made strong magnets' net moments 14% too large on average, and gave moments to 13 of 22 that have no magnetic order. Its competing phases and elements may have used one too. Put on one zero, their energies agreed within 0.13 meV per atom in nine of ten, but about one magnetic run in fifty ended in another state."}, "notes": ["The moments are spins alone, and a site's is that within a sphere whose radius is about 0.4 of its atom's shortest bond.", "A label such as Fe1 counts that element's sites, in the structure's order.", "Moments that are too large can reverse the polarisation's sign, as they do in iron.", "r²SCAN puts the magnetic metals Cr, Fe and Co too low in energy beside many of their compounds, so one that has been made can seem unstable, most of all where that element is among its competing phases.", "In our tests r²SCAN made most magnetic metals' net moments too large, a few by over half. A weak moment can be several times too large, and even a large one may not be real."], "caution": "Some of these results are doubtful; see the notes after them.", "structure": {"cell": {"a": 4.013, "c": 5.002}, "sites": [["Fe", "1a", 0, 0, 0], ["Fe", "1b", "1/3", "2/3", 0.1736], ["Co", "1a", 0, 0, 0.4982], ["Co", "1c", "2/3", "1/3", 0.846], ["Al", "1b", "1/3", "2/3", 0.6793], ["Al", "1c", "2/3", "1/3", 0.3414]], "relaxed_in": "r²SCAN", "starting_structure": "a calculated one from the Alexandria database"}, "values": {"magnetic_order": "ferromagnetic", "kind_of_order_is_decided_in_this_method": true, "net_moment_μB_per_formula_unit": 3.31, "magnetisation_T": 1.1, "site_moments_μB": {"Fe1": 2.81, "Fe2": 2.27, "Co1": 1.02, "Co2": 1.23, "Al1": -0.08, "Al2": -0.08}, "spin_polarisation_at_fermi_level_percent": -38, "list_of_orders": [{"order": "parallel spins", "energy_meV_per_magnetic_atom": 0}, {"order": "spins opposed in none of the Co2–Fe1 pairs at 2.44 Å, none of the Fe1–Fe2 pairs at 2.47 Å and all of the Co1–Fe1 pairs at 2.49 Å", "energy_meV_per_magnetic_atom": 21}, {"order": "parallel spins on Fe1 and Co2 with Fe2 opposed (0.9 to 3.0 μB on Fe)", "energy_meV_per_magnetic_atom": 70}]}, "ground_state": {"method": "r²SCAN", "program": "dft", "energy_above_hull_meV_per_atom": 81}, "notes_on_the_results": {"notes": ["By their coarse meshes of k-points, the list's energies can be several meV off.", "The polarisation is averaged over about 0.1 eV, and is negative since it favours the minority spin.", "This is the lowest state found from 38 collinear starts. The list's distances and energies, per Fe or Co atom, are from rougher runs with fewer k-points, on the structure relaxed from parallel spins. With the two compared states relaxed and with the full k-points, the best other state lies 11.4 meV per Fe or Co atom higher. The list leaves out further states, from +83 up."]}}